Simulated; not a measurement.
{"formula": "Pd4Au5In", "space_group": "P-1", "property": "Bader charges", "method": {"name": "r²SCAN, with Bader's analysis of the density", "program": "our DFT code", "known_error": "In our tests on over 100 crystals, our DFT code's and VASP's mean charges of an element differed by 0.01 e in the median, and by about 0.3 e at most, in perchlorates, where our DFT code's match a calculation with all the electrons."}, "notes": ["Sites are numbered by element in the order of the structure's list, and are given only where an element's atoms differ by 0.05 e or more.", "A Bader charge is not an oxidation state: in a salt it's usually smaller, and in an alloy it also counts how the atoms share the space.", "Our own script averages the atoms' charges, and gives any maximum of the density on a bond between two like atoms of a non-metal or metalloid to those atoms.", "Electrons between the atoms, as in an electride, count as an atom's unless the density has a maximum there.", "The values leave out spin–orbit coupling."], "structure": {"cell": {"a": 4.802, "b": 5.715, "c": 6.569, "alpha": 76.12, "beta": 74.31, "gamma": 77.83}, "sites": [["Pd", "2i", 0.1952, 0.7959, 0.6057], ["Pd", "2i", 0.399, 0.6006, 0.197], ["Au", "1a", 0, 0, 0], ["Au", "2i", 0.2047, 0.3019, 0.5933], ["Au", "2i", 0.4018, 0.0969, 0.2054], ["In", "1c", 0, 0.5, 0]], "relaxed_in": "r²SCAN", "starting_structure": "a calculated one from the Alexandria database"}, "values": {"mean_charges_e": {"Pd": -0.04, "Au": -0.15, "In": 0.93}, "charges_of_unlike_sites_e": {"Pd1": 0.0, "Pd2": -0.07}, "mean_basin_volumes_Å3": {"Pd": 15.8, "Au": 17.8, "In": 14.5}}, "ground_state": {"method": "r²SCAN", "program": "our DFT code", "energy_above_hull_meV_per_atom": 15, "magnetic_order": "none"}, "run_times": {"this_property": ["Our DFT code, r²SCAN single point with Bader charges (10 atoms, 560 k-points): 30 s on 16 vCPUs (AMD EPYC)."]}}